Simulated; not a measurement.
{"formula": "Ba2BiSbO6", "space_group": "C2/m", "property": "relaxed structure and formation energy", "method": {"name": "r²SCAN", "program": "dft", "known_error": "On oxides and halides in our tests, it missed measured formation enthalpies by 0.07 eV per atom and volumes by 1% on average. Its competing phases and elements may have used any of our builds. Put on one zero, their energies agreed within 0.13 meV per atom in nine of ten, but about one magnetic run in fifty ended in another state."}, "notes": ["A learned potential took the relaxation's first steps, and DFT finished it. No distortion of lower symmetry was looked for, except any that an order of spins or orbitals brings, so the crystal may be unstable against one.", "The values with spin–orbit coupling rest on a further run, with no atom moved. All the others leave it out. In our tests on four compounds of Pb, formation energies lay 0.12 eV per atom below measured enthalpies on average without the coupling, and 0.03 below with it.", "The hull is built from a list of measured and predicted phases of these elements, in the same method. Most of those were relaxed by a learned potential and then loosely by DFT, which in a few left the potential's cell as it was.", "Without spin–orbit coupling, which lowers free atoms of Tl, Pb, Bi and Po, the cohesive energy is too high.", "A label such as O1 counts that element's sites, in the structure's order.", "The formation energy is relative to bcc Ba, rhombohedral Bi, rhombohedral Sb and O₂ molecules.", "With spin–orbit coupling a gap in r²SCAN is usually too narrow, so it needn't be nearer the real one than the gap without."], "values": {"formation_energy_eV_per_atom": -2.236, "energy_above_hull_meV_per_atom": 0, "cohesive_energy_eV_per_atom": 4.83, "band_gap_eV": 2.28, "gap_is_direct": false, "least_direct_gap_eV": 3.29, "density_g_per_cm3": 7.41, "volume_Å3_per_atom": 15.72, "magnetic_order": "none", "formation_energy_with_spin_orbit_eV_per_atom": -2.18, "band_gap_with_spin_orbit_eV": 2.02, "least_direct_gap_with_spin_orbit_eV": 3.03, "dimensions_of_bonding": 3, "is_polar": false, "nearest_neighbours_Å": {"Sb–O": 2.0, "Bi–O": 2.32, "Ba–O": 2.74}, "neighbours": {"Ba": "12 O at 2.74 to 3.37 Å [distorted BaO₁₂ cuboctahedron]", "Bi": "6 O at 2.32 Å [BiO₆ octahedron]", "Sb": "6 O at 2.00 Å [SbO₆ octahedron]", "O1": "1 Sb at 2.00 Å, 1 Bi at 2.32 Å (Sb–O–Bi 162°) and 4 Ba (1 at 2.74, 2 at 3.05 and 1 at 3.37 Å)", "O2": "1 Sb at 2.00 Å, 1 Bi at 2.32 Å (Sb–O–Bi 167°) and 4 Ba at 2.84 to 3.25 Å"}, "shortest_distances_of_other_pairs_Å": {"Ba–Sb": 3.69, "Ba–Bi": 3.7}, "lowest_mixture_of_other_formulas": [{"formula": "Ba4Sb2O9", "space_group": "P6_3/m", "share_of_atoms": 0.5, "formation_energy_eV_per_atom": -2.485, "structure_is_by_analogy": true}, {"formula": "BaBi2O4", "space_group": "C2/m", "share_of_atoms": 0.35, "formation_energy_eV_per_atom": -1.831, "structure_is_by_analogy": true}, {"formula": "BaSb2O6", "space_group": "P-31m", "share_of_atoms": 0.15, "formation_energy_eV_per_atom": -2.075, "structure_is_from": "the Materials Project"}], "energy_above_that_mixture_meV_per_atom": -42}, "measured": ["Measured at an unlisted temperature: a = 10.432 Å, b = 6.019 Å, c = 6.068 Å and β = 125.35° (Kennedy et al., Acta Crystallographica B, 2006; COD 2100573). The relaxed volume is 1.1% larger. In the measured cell, the relaxed fractional coordinates put every atom within 0.03 Å of its measured place.", "Measured: volume 15.54 Å³/atom (diffraction)."], "structure": {"cell": {"a": 10.465, "b": 6.041, "c": 6.094, "beta": 125.32}, "sites": [["Ba", "4i", 0.2489, 0, 0.7459], ["Bi", "2a", 0, 0, 0], ["Sb", "2d", 0, 0.5, 0.5], ["O", "4i", 0.2692, 0, 0.2141], ["O", "8j", 0.0294, 0.2666, 0.2999]], "relaxed_in": "r²SCAN", "before_relaxation": {"source": "a measured one from the Crystallography Open Database", "space_group": "C2/m", "cell": {"a": 10.432, "b": 6.019, "c": 6.068, "beta": 125.35}, "sites": [["Ba", "4i", 0.2484, 0, 0.7459], ["Bi", "2a", 0, 0, 0], ["Sb", "2d", 0, 0.5, 0.5], ["O", "4i", 0.2685, 0, 0.2173], ["O", "8j", 0.0272, 0.266, 0.2969]]}}, "notes_on_the_results": {"notes": ["Through its 12 O, Ba shares faces with 6 Ba, 4 Bi and 4 Sb, and corners with 12 Ba. Through its 6 O, Bi shares faces with 8 Ba, and corners with 6 Sb. Through its 6 O, Sb shares faces with 8 Ba, and corners with 6 Bi.", "Another structure of this formula, a measured one (COD 2100574) in space group R-3, is level with the crystal, and has nearly the same volume.", "The relaxed crystal is itself among the listed phases, one from the Materials Project, and the Materials Project or the COD lists a sample in its space group.", "No moments survive from a start with parallel spins.", "The band gap is indirect, from the zone-boundary point k = (0.5, 0.5, −0.5) to the zone-boundary point k = (0, 0, 0.5). The least direct gap lies at a point near k = (0.11, 0, −0.52). Here k is in the reciprocal axes of the conventional cell.", "Without spin–orbit coupling, a wide gap in r²SCAN of an oxide of Bi is typically within about 10% of the measured edge of absorption."]}, "run_times": {"relaxation_and_ground_state": ["The learned potential PET-MAD, first guess at the structure, which DFT may not use (10 atoms): 16 s on 4 vCPUs (AMD EPYC).", "r²SCAN single point, 3 runs (10 atoms): from 6 s (48 k-points) to 12 s (6×6×6 k-mesh) on 4 vCPUs (AMD EPYC), summing to 30 s.", "r²SCAN relaxation (10 atoms, 4×4×4 k-mesh, 5 steps): 13 s on 4 vCPUs (AMD EPYC).", "r²SCAN single point with band energies (10 atoms, 4×4×4 k-mesh, bands at 134 k-points): 11 s on 16 vCPUs (AMD EPYC).", "r²SCAN single point with band energies, 2 runs (10 atoms, 4×4×4 k-mesh): 9 s (bands at 22 k-points) and 12 s (bands at 72 k-points) on 4 vCPUs (AMD EPYC).", "r²SCAN+SOC single point with band energies, 2 runs (10 atoms, 48 k-points): 6 s (bands at 10 k-points) and 11 s (with a search for the band edges over many further k-points) on 16 vCPUs (AMD EPYC).", "Together these used 13 vCPU-minutes."]}}